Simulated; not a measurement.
{"formula": "PdGeO4", "space_group": "C2/m", "property": "band gap", "method": {"name": "HSE06, without phonons or spin–orbit coupling, but for the values that name the coupling", "program": "dft", "known_error": "We have no test on such crystals, and in our tests on nine compounds of Pd, Pt or Ir without moments, none an oxide, fluoride or chloride, HSE06 missed the measured gap by 0.3 eV on average, either way."}, "notes": ["If this gap lies between the filled and the empty d levels of Pd, excitations within that shell can absorb light far below it.", "HSE06's band edges were sought on its k-mesh, at points where the ground state's bands lie at or near their edges, and where its own levels pointed to a narrower gap. So a place that symmetry doesn't fix is usually taken from those bands, and is only rough.", "Coordinates of k are in the reciprocal axes of the conventional cell."], "structure": {"cell": {"a": 8.943, "b": 2.937, "c": 5.132, "beta": 101}, "sites": [["Pd", "2a", 0, 0, 0], ["Ge", "2d", 0, 0.5, 0.5], ["O", "4i", 0.1097, 0, 0.3792], ["O", "4i", 0.3891, 0, 0.1441]], "relaxed_in": "r²SCAN+rVV10", "starting_structure": "a calculated one from the Alexandria database"}, "values": {"band_gap_eV": 3.11, "gap_type": "indirect", "valence_top_at": "near k = (0.01, 0.35, 0.5)", "conduction_bottom_at": "zone-boundary point k = (0, 0, 0.5)", "least_direct_gap_eV": 3.41, "least_direct_gap_at": "zone-boundary point k = (0, 0, 0.5)", "band_gap_with_spin_orbit_eV": 3.12}, "ground_state": {"method": "r²SCAN+rVV10", "program": "dft", "energy_above_hull_meV_per_atom": 95, "band_gap_eV": 1.83, "magnetic_order": "none"}, "notes_on_the_results": {"notes": ["The gap with spin–orbit coupling is HSE06's, plus the 0.01 eV that the coupling adds to the gap in r²SCAN on this structure."]}, "run_times": {"this_property": ["HSE06 single point with band energies (6 atoms, 128 k-points, bands at 4 k-points): 12 s on 16 vCPUs (AMD EPYC).", "r²SCAN single point, 2 runs (6 atoms): 5 s (128 k-points) and 9 s (648 k-points) on 4 vCPUs (AMD EPYC).", "r²SCAN single point with band energies, 3 runs (6 atoms, 128 k-points): from 6 s (bands at 45 k-points) to 8 s (bands at 235 k-points) on 4 vCPUs (AMD EPYC), summing to 20 s.", "r²SCAN+SOC single point with band energies (6 atoms, 128 k-points, with a search for the band edges over many further k-points): 7 s on 16 vCPUs (AMD EPYC).", "Together these used 7.3 vCPU-minutes.", "Of these, the runs added for a study of the band edges with spin–orbit coupling (methods run: r²SCAN, r²SCAN+SOC) used 4.1 vCPU-minutes.", "A calculation may also rest on runs that weren't added for it."]}}